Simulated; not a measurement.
{"formula": "BaHgSe2", "space_group": "Pmc2_1", "property": "effective masses", "method": {"name": "r²SCAN+rVV10 without spin–orbit coupling or phonons, as the bare bands' conductivity masses, averaged over each edge's carriers at 300 K", "program": "The DFT code and BoltzTraP2 26.3.1", "known_error": "In our tests against HSE06 with spin–orbit coupling, r²SCAN's mean masses were 8% off for the electrons of 12 semiconductors and 13% off for the holes of nine, which were mostly too light."}, "notes": ["A carrier's mass is the harmonic mean over directions.", "The distance to the next band is the least at one k-point, among the states within 0.1 eV of the edge.", "Spin–orbit coupling on its heavy atoms can change the masses markedly.", "Coordinates of k are in the reciprocal axes of the conventional cell.", "The remaining notes are on the crystal's structure and ground state.", "Without spin–orbit coupling, a narrow gap in r²SCAN+rVV10 of a compound of Sb, Te, Hg or Tl can be too wide as well as too narrow."], "values": {"electron_mass_mₑ": 0.36, "electron_masses_by_direction_mₑ": {"along a": 0.2, "along b": 0.51, "along c": 0.73}, "electron_density_of_states_mass_mₑ": 0.41, "effective_density_of_conduction_states_at_300_K_per_cm3": 6.6e+18, "conduction_bottom_at": "zone-boundary point k = (0, 0.5, 0)", "distance_to_the_next_conduction_band_eV": 0.4, "hole_mass_mₑ": 1.3, "hole_masses_by_direction_mₑ": {"along c": 0.63, "along a": 2.2, "along b": 3.3}, "hole_density_of_states_mass_mₑ": 1.8, "effective_density_of_valence_states_at_300_K_per_cm3": 5.9e+19, "valence_top_at": "near k = (0.05, 0, 0)", "distance_to_the_next_valence_band_eV": 0.01}, "structure": {"cell": {"a": 4.374, "b": 14.906, "c": 7.608}, "sites": [["Ba", "2a", 0, 0.1012, 0], ["Ba", "2a", 0, 0.3916, 0.3201], ["Hg", "2b", 0.5, 0.1433, 0.5066], ["Hg", "2b", 0.5, 0.3515, 0.8395], ["Se", "2a", 0, 0.2263, 0.621], ["Se", "2b", 0.5, 0.0164, 0.2755], ["Se", "2b", 0.5, 0.2603, 0.1116], ["Se", "2b", 0.5, 0.4701, 0.6113]], "relaxed_in": "r²SCAN+rVV10", "starting_structure": "a measured one from the Crystallography Open Database"}, "ground_state": {"method": "r²SCAN+rVV10", "program": "dft", "energy_above_hull_meV_per_atom": 0, "magnetic_order": "none"}, "run_times": {"this_property": ["r²SCAN+rVV10 single point with band energies, 6 runs (16 atoms, 24 k-points): from 23 s (bands at 32 k-points) to 84 s (bands at 320 k-points) on 16 vCPUs (AMD EPYC), summing to 6.0 min.", "r²SCAN+rVV10 single point with band energies (16 atoms, 24 k-points, bands at 1 k-point): 22 s on 4 vCPUs (AMD EPYC).", "BoltzTraP2, band interpolation and Boltzmann transport (16 atoms, 6 bands, 537 irreducible k-points): 15 s on 4 vCPUs (Intel Xeon).", "Together these used 98 vCPU-minutes."]}}